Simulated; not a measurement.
{"formula": "SnP2O7", "space_group": "Pa-3", "property": "orbital make-up of the electronic states", "method": {"name": "r²SCAN, with Löwdin's projections of the states", "program": "our DFT code", "known_error": "In our tests on 61 crystals, our DFT code and VASP agreed within 0.05 eV on a centre and 1 point on a share nine times in ten, but another choice of orbitals often changes a share by 10 to 60% of itself, and typically moves a centre by 0.1 eV, or by 0.3 for an early metal's d and 0.7 for a metal's p."}, "notes": ["Our DFT code projects the states on free atoms' orbitals, made orthogonal by Löwdin's method, and our own script averages over energy, so counts and shares are approximate.", "A shell's centre is the mean energy of the middle 80% of its filled states, over all its element's atoms, and its marks are the means around their 10% and 90% points. Its count includes its share of the bonds, so a formally empty shell has one too.", "What a shell has below the lowest energy that is counted, as in the 2s bands of N, O and F, is left out, so its count can be short.", "Energies are from the valence-band top, and states are counted down to −12 eV, or −17 for Sn 5s. A shell may have gaps between its marks, so its centre is a mean and needn't be a level. Weight in a distant band can pull a mark far out, and the centre too.", "The shares of the highest filled and the lowest empty state are means over any states that are degenerate with them. Those within 0.3 eV can differ, since a flatter band nearby can outweigh that state.", "These states are calculated without spin–orbit coupling, which would split Sn 5p.", "The remaining notes are on the crystal's structure and ground state.", "A real form can lie above another if it is made at high pressure or temperature. DFT can also misrank two forms, as r²SCAN puts rutile above anatase, and hcp Co above bcc.", "The gap in r²SCAN is typically 20 to 30% too narrow, by our tests."], "caution": "Some of these results are doubtful; see the notes after them.", "values": {"filled_shells": {"Sn 5s": {"electrons_per_atom": 0.5, "centre_eV": -8.92, "lower_mark_eV": -10.7, "upper_mark_eV": -5.9}, "Sn 5p": {"electrons_per_atom": 0.9, "centre_eV": -6.03, "lower_mark_eV": -8.1, "upper_mark_eV": -2.3}, "P 3p": {"electrons_per_atom": 1.1, "centre_eV": -5.44, "lower_mark_eV": -9.7, "upper_mark_eV": -2.2}, "O 2p": {"electrons_per_atom": 5.1, "centre_eV": -2.78, "lower_mark_eV": -7.5, "upper_mark_eV": -0.4}}, "shares_within_0.3_eV_of_the_valence_band_top_percent": {"O 2p": 98, "the rest": 1}, "shares_within_0.3_eV_of_the_conduction_band_bottom_percent": {"Sn 5s": 47, "O 2p": 8, "P 3p": 1, "the rest": 44}, "shares_of_the_highest_filled_state_percent": {"O 2p": 98, "the rest": 1}, "shares_of_the_lowest_empty_state_percent": {"Sn 5s": 47, "O 2p": 6, "the rest": 47}}, "structure": {"cell": {"a": 8.274}, "sites": [["Sn", "4a", 0, 0, 0], ["P", "8c", 0.3898, 0.3898, 0.3898], ["O", "4b", 0.5, 0.5, 0.5], ["O", "24d", 0.053, 0.718, 0.4073]], "relaxed_in": "r²SCAN", "starting_structure": "a calculated one from the Open Quantum Materials Database"}, "ground_state": {"method": "r²SCAN", "program": "our DFT code", "energy_above_hull_meV_per_atom": 49, "magnetic_order": "none"}, "notes_on_the_results": {"notes": ["The rest of the states lies in shells that aren't named, such as most elements' outer s, or in no orbital, as between the atoms. At the conduction-band bottom it is so large that the named shells are a poor description.", "The remaining notes are on the crystal's structure and ground state.", "The crystal lies 49 meV per atom above another structure of this formula, one from the Materials Project in space group P-1."]}, "run_times": {"this_property": ["Our DFT code, r²SCAN single point with density of states (40 atoms, 3×3×3 k-mesh, 7×7×7 k-mesh for the density of states): 47 s on 16 vCPUs (Intel Xeon)."]}}